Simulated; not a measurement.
{"formula": "Y3MgAgAu2Ga2", "space_group": "Amm2", "property": "Bader charges", "method": {"name": "r²SCAN, with Bader's analysis of the density", "program": "our DFT code", "known_error": "In our tests on over 100 crystals, our DFT code's and VASP's mean charges of an element differed by 0.01 e in the median, and by about 0.3 e at most, in perchlorates, where our DFT code's match a calculation with all the electrons."}, "notes": ["A Bader charge is not an oxidation state: in a salt it's usually smaller, and in an alloy it also counts how the atoms share the space.", "Our own script averages the atoms' charges, and gives any maximum of the density on a bond between two like atoms of a non-metal or metalloid to those atoms.", "Electrons between the atoms, as in an electride, count as an atom's unless the density has a maximum there.", "The values leave out spin–orbit coupling."], "values": {"mean_charges_e": {"Y": 1.71, "Mg": 1.42, "Ag": -1.52, "Au": -2.1, "Ga": -0.42}, "mean_basin_volumes_Å3": {"Y": 16.0, "Mg": 7.5, "Ag": 28.3, "Au": 32.5, "Ga": 21.9}}, "structure": {"cell": {"a": 3.908, "b": 13.086, "c": 7.526}, "sites": [["Y", "2a", 0, 0, 0], ["Y", "4d", 0, 0.2099, 0.392], ["Mg", "2b", 0.5, 0, 0.3504], ["Ag", "2a", 0, 0, 0.6046], ["Au", "4e", 0.5, 0.1639, 0.0986], ["Ga", "4e", 0.5, 0.1293, 0.7177]], "relaxed_in": "r²SCAN", "starting_structure": "a calculated one from the Open Quantum Materials Database"}, "ground_state": {"method": "r²SCAN", "program": "our DFT code", "energy_above_hull_meV_per_atom": 41, "magnetic_order": "none"}, "run_times": {"this_property": ["Our DFT code, r²SCAN single point with Bader charges (9 atoms, 480 k-points): 44 s on 4 vCPUs (AMD EPYC)."]}}